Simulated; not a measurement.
{"material": "amorphous SiO₂/largely crystalline HfO₂ with an oxide layer of 75% Mo and 25% Sc", "family": "dipole layers between amorphous silica and largely crystalline hafnia", "design": {"dopant": "Sc", "codopant": "Mo", "share": 75}, "added_cations_1e14_per_cm2": {"Mo": 5.44, "Sc": 1.81}, "method": "Learned potentials made this structure. NEP89 quenched the two films, and PET-MAD relaxed them, and then, with every mass set to 25 u, melted the middle of the stack at 5000 K, held it at 3200 K for 4.5 ps, cooled it to 1400 K in 9 ps and then to 100 K, and relaxed it. r²SCAN at 500 eV (PAW, Γ point, dipole correction) then relaxed it for up to 12 steps, towards 0.12 eV/Å. Atoms tagged 0 stayed where the potentials put them, and those tagged 2 moved as one body. The undoped stacks' and crystalline oxides' values were calculated beforehand in the DFT code, with the same PAW files. A threshold shift is the vacuum step of a blank, which is the same stack with a layer of HfO₂, less this stack's.", "check_against_measurements": "This method missed its check: for six elements, differences between mean shifts were 0.32 V off, where 0.25 was allowed and predicting no change gives 0.44. That supports a large change's direction, and not its size. The other quantities are unchecked. No measured shift was compared for Mo. Measured with Sc alone, in other stacks: −0.05 V for a whole film of its oxide, with fixed charge taken out (Adachi et al., ECS Transactions 11(4), 157, 2007).", "limits": "There is no silicon channel, gate metal or fixed charge, and the layer was put at the interface by hand. The potentials have no explicit long-range electrostatics. PET-MAD's energies favour large dipoles more than r²SCAN's do, so it probably exaggerates differences between layers. The slab's free faces can set its gap. The melt's height is fixed by an assumed volume for each oxide, which the added thickness mostly repeats.", "note": "This is one small glass. Its step scatters from glass to glass by 0.6 to 1.2 V, depending on the layer, so only the mean of many is a prediction. A state's shares are as the DFT code divides it among the atoms, and another division would give other shares.", "zero_of_the_shifts": "The blank only adds HfO₂ to HfO₂, which should shift nothing, yet its vacuum step lies 0.26 ± 0.05 V from that of the stack with no layer, for an unknown cause. So the zero of these shifts is unsure by about that much, and those from the blank were mostly more negative than the measured ones. This layer's mean shift is negative from the blank and positive from the stack with no layer, so the calculation doesn't show which way it moves a threshold.", "threshold_shift_of_all_cells_V": {"mean": -0.142, "standard_error": 0.07, "cells": 127, "mean_from_the_stack_with_no_layer": 0.121}, "r2SCAN": {"vacuum_step_hafnia_less_silica_eV": -2.398, "slab_gap_eV": 2.118, "highest_filled_state_shares": {"Si": 0.03, "O": 0.96, "Hf": 0.0, "Mo": 0.0, "Sc": 0.0}, "lowest_empty_state_shares": {"Si": 0.01, "O": 0.38, "Hf": 0.02, "Mo": 0.59, "Sc": 0.0}, "threshold_shift_V": 1.025, "largest_force_left_eV_per_angstrom": 0.162, "dopants": {"Mo": {"effective_coordination_number": 3.88, "oxygen_bond_angstrom": 1.773, "share_of_its_oxygens_on_Si": 0.13, "share_of_its_oxygens_on_Hf": 0.35}, "Sc": {"effective_coordination_number": 5.0, "oxygen_bond_angstrom": 2.058, "share_of_its_oxygens_on_Si": 0.09, "share_of_its_oxygens_on_Hf": 0.55}}, "Si_O_Si_bridges": 46, "oxygens_on_one_Si": 4, "O_O_bonds": 0}, "structure_from_the_learned_potentials": {"cell_angstrom": [10.5, 10.5, 30.0], "elements": "Si Si Si O Si O Si O O O O Si Si Si Si O O Si O Si Si O O Si O Si O O Si O O Si O Si O Si Si O Si Si Si O O O O O O O O Si O O O O Si O O O O O O O O O O O O O O O O O O Hf Hf O O O O O O O O O Hf O O O O O O O O Hf O O O Hf O Hf O O Hf O Hf Hf Hf O O O Hf O O Hf Hf O O Hf O O Hf Hf O O O Hf Hf O O Hf Hf O Hf O O O O Hf Hf O O Hf O O O O Mo O Mo O O O O O Sc O O O O Mo O Mo O O O O O Sc O O O Mo Mo", "tags": "10111100011101110101110110100110100001000111000001010100100100000101011121111211211122212221211122121122112222222211222211212111121121211212122111111111111111111111111111111", "positions_angstrom": [[2.907, 6.274, 11.2], [4.583, 10.281, 6.012], [5.664, 5.88, 10.992], [1.914, 2.025, 11.923], [9.556, 8.902, 13.556], [8.328, 4.074, 9.958], [7.96, 3.932, 8.398], [3.571, 0.845, 5.254], [2.392, 4.998, 7.516], [4.342, 1.747, 11.346], [5.841, 6.689, 9.595], [8.53, 6.483, 11.91], [2.43, 1.911, 5.771], [2.891, 0.986, 11.206], [5.251, 2.697, 10.36], [2.762, 0.808, 9.613], [4.439, 0.126, 7.615], [1.459, 3.581, 11.98], [9.932, 1.533, 7.27], [9.217, 3.746, 11.269], [7.956, 1.248, 10.938], [4.39, 6.464, 11.795], [4.771, 2.489, 8.793], [1.291, 8.866, 11.425], [5.398, 4.269, 10.756], [3.667, 1.329, 8.416], [3.085, 6.518, 9.615], [2.744, 3.464, 5.343], [8.448, 7.494, 6.569], [8.96, 7.469, 13.111], [2.487, 9.962, 11.644], [3.612, 7.319, 6.299], [3.709, 1.423, 17.33], [7.721, 10.218, 5.83], [0.664, 5.128, 5.65], [2.115, 6.365, 8.348], [6.062, 6.389, 8.038], [8.741, 2.31, 11.889], [2.249, 4.91, 5.891], [8.604, 1.15, 8.124], [9.87, 1.815, 5.666], [2.512, 4.729, 11.478], [0.572, 8.704, 9.947], [9.072, 7.054, 10.467], [9.361, 3.34, 5.329], [0.924, 1.578, 5.202], [7.606, 2.42, 7.939], [9.434, 7.773, 7.847], [8.337, 8.736, 5.528], [10.122, 7.507, 9.306], [4.711, 6.505, 7.177], [6.683, 2.026, 10.386], [7.852, 10.403, 7.443], [7.379, 10.402, 11.597], [9.651, 4.77, 6.073], [9.295, 4.494, 7.645], [0.632, 6.291, 8.972], [6.132, 10.405, 5.485], [3.072, 6.178, 5.243], [9.091, 5.008, 12.263], [4.128, 8.732, 5.713], [7.008, 7.414, 7.263], [8.808, 6.131, 5.738], [6.715, 4.896, 8.027], [2.352, 7.602, 7.309], [0.12, 9.34, 12.431], [8.712, 0.802, 5.087], [1.874, 7.373, 11.832], [2.51, 1.845, 7.398], [8.916, 0.871, 9.677], [6.936, 6.288, 11.875], [0.267, 3.643, 10.883], [8.611, 1.668, 24.84], [5.695, 5.244, 19.548], [8.514, 10.357, 20.842], [4.316, 3.389, 19.247], [1.963, 1.531, 20.656], [8.58, 3.419, 22.885], [9.724, 1.725, 21.229], [0.573, 1.195, 14.682], [0.926, 8.654, 24.913], [4.468, 8.65, 21.232], [6.842, 3.531, 19.282], [1.875, 5.078, 20.965], [4.735, 5.156, 23.369], [8.614, 8.661, 24.849], [8.578, 10.408, 22.893], [9.644, 6.981, 19.419], [5.855, 3.41, 23.073], [3.365, 1.661, 24.852], [8.583, 6.919, 22.884], [0.78, 1.196, 17.416], [0.61, 6.913, 23.084], [2.99, 3.396, 20.802], [4.427, 5.088, 21.208], [9.684, 5.114, 21.169], [3.366, 8.652, 24.84], [7.324, 6.91, 24.466], [4.471, 1.703, 21.23], [9.99, 5.165, 23.371], [7.26, 9.431, 18.2], [7.208, 8.811, 20.784], [7.319, 3.414, 24.466], [3.331, 6.89, 22.892], [0.474, 8.55, 19.551], [0.389, 1.781, 19.396], [9.991, 8.66, 23.382], [3.325, 10.413, 22.895], [3.326, 3.401, 22.886], [3.364, 5.148, 24.846], [9.991, 1.662, 23.378], [0.924, 1.663, 24.908], [0.921, 5.162, 24.904], [7.322, 10.412, 24.474], [3.017, 6.889, 20.779], [8.457, 7.324, 16.182], [0.603, 3.412, 23.087], [2.075, 10.408, 24.483], [6.175, 8.658, 24.897], [0.604, 10.41, 23.1], [8.304, 3.467, 20.753], [3.258, 10.315, 20.806], [6.17, 5.161, 24.895], [7.244, 1.445, 20.641], [8.611, 5.169, 24.836], [3.313, 3.463, 17.377], [8.203, 6.958, 20.775], [9.734, 8.666, 21.278], [9.936, 10.433, 19.381], [2.074, 6.904, 24.476], [0.387, 5.219, 19.451], [0.504, 6.644, 15.022], [4.734, 1.662, 23.375], [1.931, 8.713, 21.02], [6.172, 1.667, 24.898], [2.238, 9.866, 18.874], [1.643, 6.868, 19.244], [4.742, 8.656, 23.373], [5.682, 1.816, 19.475], [5.85, 10.411, 23.089], [1.118, 3.95, 13.488], [2.075, 3.408, 24.474], [5.856, 6.906, 23.075], [9.69, 3.401, 19.247], [4.862, 5.023, 17.388], [2.243, 9.914, 16.036], [7.296, 0.038, 16.854], [0.242, 8.58, 17.453], [0.366, 0.157, 15.952], [4.369, 6.88, 19.346], [5.28, 9.24, 13.097], [6.635, 5.101, 14.901], [8.988, 0.458, 16.408], [4.722, 10.465, 19.332], [1.871, 5.274, 14.655], [10.307, 5.603, 17.45], [3.874, 5.93, 14.621], [6.471, 1.453, 17.547], [6.025, 1.382, 13.632], [3.317, 10.162, 17.439], [6.886, 6.813, 19.181], [6.571, 10.31, 13.316], [6.385, 9.961, 15.498], [7.15, 5.196, 21.084], [8.363, 9.915, 13.871], [4.437, 3.298, 15.489], [10.346, 9.054, 15.006], [5.674, 8.464, 19.395], [1.774, 3.472, 18.946], [2.076, 4.481, 16.39], [4.54, 8.959, 17.303], [10.103, 7.104, 16.506], [5.071, 4.96, 15.515]]}, "structure_after_r2SCAN": {"cell_angstrom": [10.5, 10.5, 30.0], "elements": "Si Si Si O Si O Si O O O O Si Si Si Si O O Si O Si Si O O Si O Si O O Si O O Si O Si O Si Si O Si Si Si O O O O O O O O Si O O O O Si O O O O O O O O O O O O O O O O O O Hf Hf O O O O O O O O O Hf O O O O O O O O Hf O O O Hf O Hf O O Hf O Hf Hf Hf O O O Hf O O Hf Hf O O Hf O O Hf Hf O O O Hf Hf O O Hf Hf O Hf O O O O Hf Hf O O Hf O O O O Mo O Mo O O O O O Sc O O O O Mo O Mo O O O O O Sc O O O Mo Mo", "tags": "10111100011101110101110110100110100001000111000001010100100100000101011121111211211122212221211122121122112222222211222211212111121121211212122111111111111111111111111111111", "positions_angstrom": [[2.906, 6.207, 11.21], [4.583, 10.281, 6.012], [5.664, 5.827, 10.992], [1.901, 1.963, 11.902], [9.645, 8.664, 13.743], [8.316, 4.027, 9.964], [7.96, 3.932, 8.398], [3.571, 0.845, 5.254], [2.392, 4.998, 7.516], [4.334, 1.71, 11.363], [5.837, 6.662, 9.607], [8.525, 6.409, 11.901], [2.43, 1.911, 5.771], [2.893, 0.931, 11.198], [5.258, 2.642, 10.367], [2.782, 0.762, 9.608], [4.439, 0.126, 7.615], [1.459, 3.518, 11.98], [9.932, 1.533, 7.27], [9.228, 3.701, 11.256], [7.982, 1.199, 10.972], [4.388, 6.387, 11.812], [4.771, 2.489, 8.793], [1.288, 8.805, 11.509], [5.434, 4.21, 10.76], [3.667, 1.329, 8.416], [3.086, 6.45, 9.624], [2.744, 3.464, 5.343], [8.448, 7.494, 6.569], [8.964, 7.343, 13.143], [2.48, 9.916, 11.656], [3.612, 7.319, 6.299], [3.63, 0.517, 17.976], [7.721, 10.218, 5.83], [0.664, 5.128, 5.65], [2.115, 6.365, 8.348], [6.062, 6.389, 8.038], [8.746, 2.287, 11.903], [2.249, 4.91, 5.891], [8.604, 1.15, 8.124], [9.87, 1.815, 5.666], [2.506, 4.668, 11.504], [0.478, 8.706, 10.07], [9.035, 6.997, 10.461], [9.361, 3.34, 5.329], [0.924, 1.578, 5.202], [7.606, 2.42, 7.939], [9.434, 7.773, 7.847], [8.337, 8.736, 5.528], [10.095, 7.508, 9.327], [4.711, 6.505, 7.177], [6.659, 1.894, 10.433], [7.852, 10.403, 7.443], [7.551, 10.362, 11.758], [9.651, 4.77, 6.073], [9.295, 4.494, 7.645], [0.638, 6.325, 8.99], [6.132, 10.405, 5.485], [3.072, 6.178, 5.243], [9.112, 4.951, 12.258], [4.128, 8.732, 5.713], [7.008, 7.414, 7.263], [8.808, 6.131, 5.738], [6.715, 4.896, 8.027], [2.352, 7.602, 7.309], [0.233, 9.194, 12.684], [8.712, 0.802, 5.087], [1.884, 7.313, 11.829], [2.51, 1.845, 7.398], [8.908, 0.845, 9.68], [6.934, 6.215, 11.891], [0.275, 3.596, 10.875], [8.456, 0.753, 25.4], [5.57, 4.314, 20.117], [8.414, 9.478, 21.408], [4.208, 2.473, 19.808], [1.854, 0.624, 21.156], [8.426, 2.504, 23.446], [9.608, 0.82, 21.79], [0.492, 0.628, 15.309], [0.772, 7.739, 25.474], [4.336, 7.72, 21.791], [6.724, 2.608, 19.847], [1.749, 4.168, 21.513], [4.581, 4.241, 23.93], [8.46, 7.746, 25.41], [8.423, 9.493, 23.454], [9.524, 6.063, 19.931], [5.7, 2.495, 23.634], [3.21, 0.746, 25.412], [8.429, 6.004, 23.444], [0.736, 0.308, 17.992], [0.456, 5.998, 23.645], [2.874, 2.491, 21.346], [4.293, 4.177, 21.772], [9.545, 4.229, 21.725], [3.212, 7.737, 25.4], [7.17, 5.995, 25.026], [4.339, 0.779, 21.793], [9.836, 4.25, 23.931], [6.995, 8.239, 18.238], [7.116, 7.966, 21.124], [7.165, 2.499, 25.026], [3.177, 5.975, 23.452], [0.344, 7.649, 20.078], [0.277, 0.884, 19.922], [9.836, 7.744, 23.943], [3.171, 9.498, 23.455], [3.172, 2.486, 23.446], [3.21, 4.232, 25.406], [9.837, 0.747, 23.938], [0.77, 0.748, 25.468], [0.767, 4.247, 25.464], [7.168, 9.497, 25.034], [2.904, 6.001, 21.334], [8.702, 6.277, 16.34], [0.448, 2.497, 23.648], [1.921, 9.493, 25.044], [6.021, 7.742, 25.458], [0.45, 9.494, 23.66], [8.18, 2.56, 21.308], [3.154, 9.38, 21.354], [6.015, 4.246, 25.456], [7.118, 0.542, 21.22], [8.457, 4.254, 25.397], [3.182, 2.54, 17.889], [8.087, 6.057, 21.296], [9.59, 7.744, 21.826], [9.808, 9.535, 19.926], [1.92, 5.989, 25.037], [0.279, 4.315, 20.001], [0.972, 5.998, 15.695], [4.58, 0.746, 23.936], [1.786, 7.816, 21.577], [6.018, 0.752, 25.459], [2.13, 8.914, 19.417], [1.532, 5.981, 19.807], [4.588, 7.741, 23.934], [5.557, 0.89, 20.04], [5.696, 9.496, 23.65], [1.124, 3.804, 13.514], [1.92, 2.493, 25.035], [5.702, 5.991, 23.635], [9.579, 2.504, 19.815], [4.71, 4.11, 17.929], [2.123, 9.104, 16.526], [7.189, -0.854, 17.233], [0.117, 7.702, 17.955], [0.285, -0.585, 16.417], [4.254, 5.968, 19.887], [5.504, 9.044, 13.189], [6.827, 3.902, 15.768], [8.944, -0.449, 16.95], [4.624, 9.516, 19.886], [2.078, 4.483, 15.024], [10.395, 4.666, 17.956], [4.139, 4.767, 15.016], [6.464, 0.442, 18.215], [6.121, 1.156, 13.882], [3.161, 9.277, 17.968], [6.774, 5.863, 19.714], [6.751, 10.146, 13.459], [6.355, 9.535, 15.729], [7.02, 4.293, 21.643], [8.492, 9.716, 14.142], [4.561, 2.172, 16.199], [10.369, 8.488, 15.23], [5.575, 7.533, 19.791], [1.667, 2.61, 19.458], [2.069, 3.357, 16.617], [4.374, 8.083, 17.763], [10.255, 6.167, 16.992], [5.185, 3.828, 16.126]]}, "run_times": ["melt and quench of 2 cells with the learned potential PET-MAD, 64 runs (173 atoms): 3,276 to 6,754 s each on 4 vCPUs (AMD EPYC).", "r²SCAN relaxation, 128 runs (173 atoms): 110 to 1,056 s each on 16 vCPUs (AMD EPYC, Intel Xeon).", "HSE06 single point, 4 runs (173 atoms): 512 to 878 s each on 16 vCPUs (AMD EPYC, Intel Xeon)."]}